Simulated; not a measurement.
{"formula": "Mn3N2", "space_group": "I4/mmm", "property": "dilute substitutional solute", "of": {"solute": "Si"}, "method": {"name": "r²SCAN supercell, relaxed in a fixed cell and corrected for its strain", "program": "dft", "known_error": "In pure non-magnetic metals, plain r²SCAN missed 22 measured heats of solution by 0.13 eV on average and up to 0.5, 32 changes of volume by 0.6 Å³ and up to 3.8, with transition metals' the worst, and 18 bindings with a vacancy by 0.07 eV and up to 0.2, and all three heats at saturation were 0.3 to 0.7 eV too high; no compound was checked; no magnet was checked in this functional."}, "notes": ["One atom of Si took the place of one of Mn or N in an antiferromagnetic supercell of 100 atoms that repeats every 9.4 Å, and the atoms were relaxed in the fixed cell. Each of three unlike sites was calculated.", "An element's sites are numbered in the order in which the structure lists them.", "The remaining notes are on the crystal's structure and ground state.", "r²SCAN can give a metal moments that are too large, or that the real one lacks, and can choose the wrong order.", "r²SCAN's large moments on Mn made several metals' volumes over 5% too large in our tests."], "structure": {"cell": {"a": 2.962, "c": 12.055}, "sites": [["Mn", "2a", 0, 0, 0], ["Mn", "4e", 0, 0, 0.3335], ["N", "4e", 0, 0, 0.1603]], "relaxed_in": "r²SCAN", "starting_structure": "a calculated one from the Materials Project"}, "values": {"replaces": "Mn", "site": ["Mn", "4e", 0, 0, 0.3335], "heat_of_solution_from_its_element_eV": 0.74, "chemical_potential_of_the_replaced_atom_for_that_heat_from_its_element_eV": -0.29, "heat_of_solution_at_saturation_eV": 2.32, "change_of_volume_Å3_per_solute_atom": -0.7}, "ground_state": {"method": "r²SCAN", "program": "dft", "energy_above_hull_meV_per_atom": 0, "magnetic_order": "antiferromagnetic"}, "notes_on_the_results": {"notes": ["Its heat of solution on Mn2 is 0.74 eV, counted from Si (space group Fd-3m). That is for the growth of the host that favours the solute most, with a chemical potential, counted from the element at 0 K, of −0.29 eV for Mn, in equilibrium with N₂ gas at 1000 K and 1 bar. The heat would be 1.44 eV on Mn1 and 2.88 eV on N, in the growth that favours each. So those differences needn't be site preferences. The Si prefers the site of Mn2 to that of N by 2.52 eV where the host is grown poorest in Mn, and the site of Mn2 to that of N by 1.88 eV where it is poorest in N. At saturation the heat on Mn2 is 2.32 eV, with chemical potentials, counted from the elements at 0 K, of −1.33 eV for Si and −0.03 eV for Mn, in equilibrium with solid Mn₄N from the Materials Project and solid MnSiN₂ from our own calculations. That heat depends on how stable solid MnSiN₂ really is, for which only a predicted structure was used. The higher the heat at saturation, the less dissolves.", "With the Si on Mn2, relaxing moves the nearest atoms: 5 N by 0.09 to 0.22 Å inwards. The Si ends 0.16 Å off the site, and as nearest neighbours has 5 N at 1.84 to 1.89 Å. By the cell's stress and the host's bulk modulus, each atom of Si would shrink the crystal by 0.7 Å³, or 7% of a mean atom's volume. The Si itself has next to no moment. The cell has a net moment of 3.59 μB.", "On Mn1 the Si would change the volume by −1.0 Å³, and has 2 N at 1.87 Å. On N it would change the volume by +13.1 Å³, and has 6 Mn at 2.16 to 2.44 Å.", "No site between the atoms was calculated. Each cell was relaxed again after the Si had been pushed 0.3 Å off its place, so that no symmetry could hold it. That gained no more than 0.02 eV. A lower form may still have been missed. Zero-point motion and the entropy of vibrations are left out."]}, "run_times": {"this_property": ["Choice of a supercell: 2 s on 16 vCPUs (AMD EPYC).", "r²SCAN single point (10 atoms, 1,440 k-points, spin-polarised): 95 s on 16 vCPUs (AMD EPYC).", "r²SCAN single point, 2 runs (10 atoms, 1,440 k-points, spin-polarised): 5 s each on one H100 GPU.", "r²SCAN single point (100 atoms, 144 k-points, spin-polarised): 8.3 min on 16 vCPUs (AMD EPYC).", "r²SCAN single point, 2 runs (100 atoms, 144 k-points, spin-polarised): 9.6 to 10 min each on 32 vCPUs (Intel Xeon).", "r²SCAN relaxation in a fixed cell, 9 runs (100 atoms, 18 k-points, spin-polarised): from 1.7 min (4 steps) to 11 min (10 steps) on 16 vCPUs (AMD EPYC), summing to 47 min.", "Together these used 26 vCPU-hours and 10 s of an H100.", "Its runs, timed or not, include those on the perfect crystal, but not any shared ones behind its elements' energies and its competing phases."]}}